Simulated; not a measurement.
{"formula": "Al3BN4", "space_group": "Cm", "property": "large polarons", "method": {"name": "r²SCAN, by Fröhlich's model and Feynman's solution of it, from the band masses, the Born charges and the vibrations at Γ", "program": "dft", "known_error": "In our tests on six simple semiconductors and halides, the electrons' coupling lay within 20% of the value that follows from measurements in five (listed by Devreese, arXiv:cond-mat/0004497) and was half of it in CuCl (whose measured phonon we took from memory), and holes, edges of d or f bands and compounds of Pb, Bi or Po weren't tested."}, "notes": ["Masses are in electron masses, at the polar phonons' energy from each band edge, and α is the Fröhlich coupling. The model leaves out short-range forces, which can trap a carrier whatever its α.", "The remaining notes are on the crystal's structure and ground state.", "The gap in r²SCAN is typically 20 to 30% too narrow, by our tests."], "caution": "Some of these results are doubtful; see the notes after them.", "values": {"electron_frohlich_coupling": null, "electron_polaron_binding_meV": null, "electron_polaron_mass_m_e": null, "hole_frohlich_coupling": null, "hole_polaron_binding_meV": null, "hole_polaron_mass_m_e": null, "mean_longitudinal_polar_phonon_meV": null}, "structure": {"cell": {"a": 10.835, "b": 2.993, "c": 5.17, "beta": 117.64}, "sites": [["Al", "2a", 0, 0, 0], ["Al", "2a", 0.2391, 0, 0.5791], ["Al", "2a", 0.4838, 0, 0.4781], ["B", "2a", 0.7332, 0, 0.0493], ["N", "2a", 0.0495, 0, 0.3857], ["N", "2a", 0.2869, 0, 0.2625], ["N", "2a", 0.5668, 0, 0.8904], ["N", "2a", 0.7998, 0, 0.8281]], "relaxed_in": "r²SCAN", "starting_structure": "an ordered model of a disordered alloy, made by putting other elements into a structure from the Materials Project or the Crystallography Open Database and relaxing it with the learned potential PET-OMat"}, "ground_state": {"method": "r²SCAN", "program": "dft", "energy_above_hull_meV_per_atom": 259, "magnetic_order": "none"}, "notes_on_the_results": {"notes": ["A vibration at Γ is imaginary, at 141i cm⁻¹, so the crystal would distort. That vibration's kinetic energy is 55% N and 41% B.", "ε∞ is 4.46. What follows is for the undistorted crystal, and leaves out any vibration that stays imaginary with the long wave's own field. By the others, 1/ε∞ − 1/ε₀, as a mean over directions, is 0.346, which is over 1/ε∞, as it can be only in an unstable crystal. The longitudinal polar modes that screen most lie between 2 and 124 meV. One mean stands for them only roughly. Of all this, only ε∞ counts as a value.", "Electrons, at Γ: the conductivity mass is 0.44, and α uses ⟨√m⟩² = 0.47. Summed over the polar modes, α is 8.92, and with a mean phonon of 16 meV the length √(ħ/2mω) is 22.3 Å. The polaron is bound by 186 meV, and its mass is 55. With the band's anisotropy, the coupling is taken to add to the polaron's mass as α = 10.22 would in a round band. By direction and band, the masses run from about 0.30 to 1.1 or more, so one mass stands for them only roughly. The polaron's binding and mass are unsure, since so strongly coupled a carrier may well trap itself and hop, which a large polaron's model doesn't describe. None of these numbers for the electrons counts as a value, since the crystal would distort.", "Holes, at Γ: the conductivity mass is 1.0, and α uses ⟨√m⟩² = 1.4. Summed over the polar modes, α is 13.74, and with a mean phonon of 17 meV the length √(ħ/2mω) is 12.3 Å. The polaron is bound by 399 meV, and its mass is 32000. With the band's anisotropy, the coupling is taken to add to the polaron's mass as α = 35.88 would in a round band. By direction and band, the masses run from about 0.31 to 6.2 or more, so one mass stands for them only roughly. The polaron's binding and mass are unsure, since so strongly coupled a carrier may well trap itself and hop, which a large polaron's model doesn't describe. None of these numbers for the holes counts as a value, since the crystal would distort."]}, "run_times": {"this_property": ["r²SCAN DFPT Γ-point phonons, permittivity and Born charges with their ground state (8 atoms, 135 k-points, 135-point k-mesh for the density and further k-points of its own for the field's response): 9 s on 16 vCPUs (Intel Xeon).", "r²SCAN single point with band energies (8 atoms, 135 k-points, bands at 105 k-points): 11 s on 4 vCPUs (AMD EPYC).", "Together these used 3.1 vCPU-minutes."]}}